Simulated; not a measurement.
{"formula": "CsCuBrCl", "space_group": "Cmcm", "property": "effective masses", "method": {"name": "r²SCAN+rVV10 without spin–orbit coupling or phonons, as the bare bands' conductivity masses, averaged over each edge's carriers at 300 K", "program": "The DFT code and BoltzTraP2 26.3.1"}, "notes": ["A carrier's mass is the harmonic mean over directions.", "The distance to the next band is the least at one k-point, among the states within 0.1 eV of the edge.", "Values are capped at 50 mₑ. A heavier mass is only rough, and the interpolation's noise can make it far too light.", "Coordinates of k are in the reciprocal axes of the conventional cell.", "The remaining notes are on the crystal's structure and ground state.", "r²SCAN binds monovalent Cu in halides too weakly against divalent Cu and the metal, by 0.3 to 0.5 eV for each Cu atom in our tests against measurement. So it makes the real CuCl, CuBr and CuI unstable, and halides with less Cu too stable.", "r²SCAN+rVV10 puts Cu's and Ag's filled d levels too high, so such a compound's gap is typically 1 to 2 eV too narrow, and can close."], "caution": "Some of these results are doubtful; see the notes after them.", "values": {"electron_mass_mₑ": 0.35, "electron_masses_by_direction_mₑ": {"along a": 0.26, "along b": 0.41, "along c": 0.43}, "electron_density_of_states_mass_mₑ": 0.35, "effective_density_of_conduction_states_at_300_K_per_cm3": 5.2e+18, "conduction_bottom_at": "Γ", "distance_to_the_next_conduction_band_eV": 1.34, "hole_mass_mₑ": 3.5, "hole_masses_by_direction_mₑ": {"along c": 1.7, "along a": 3.9, "along b": "over 50"}, "hole_density_of_states_mass_mₑ": 5.2, "effective_density_of_valence_states_at_300_K_per_cm3": 3e+20, "valence_top_at": "zone-boundary point k = (0, 1, 0)", "distance_to_the_next_valence_band_eV": 0.02}, "structure": {"cell": {"a": 4.221, "b": 15.273, "c": 7.292}, "sites": [["Cs", "4c", 0, 0.3708, 0.25], ["Cu", "4c", 0, 0.0973, 0.25], ["Br", "4c", 0, 0.6785, 0.25], ["Cl", "4a", 0, 0, 0]], "relaxed_in": "r²SCAN+rVV10", "starting_structure": "a calculated one, made by putting other elements into a structure from the Materials Project or the Crystallography Open Database and relaxing it with the learned potential PET-OMat"}, "ground_state": {"method": "r²SCAN+rVV10", "program": "dft", "energy_above_hull_meV_per_atom": 20, "magnetic_order": "none"}, "notes_on_the_results": {"notes": ["Holes, whose edge lies at the zone-boundary point k = (0, 1, 0): 1.68 mₑ along c, 3.89 along a and 110 along b, with a harmonic mean of 3.49. Their density-of-states mass, with all bands and valleys, is 5.19 mₑ. At the edge's own wavevector, the next band lies 0.14 eV lower. Among the states within 0.1 eV of the edge, that vertical distance falls to about 0.02 eV.", "HSE06 puts the valence top at Γ, so the holes' masses may differ from these.", "The gap of these bands, 1.99 eV, is well under HSE06's with spin–orbit coupling, 3.36, so a light band's mass is probably too light."], "on_the_method": {"known_error": "We have no test on bands as narrow as its holes', whose masses depend strongly on the functional, and whose real carriers often hop as small polarons."}}, "run_times": {"this_property": ["r²SCAN+rVV10 single point with band energies, 2 runs (8 atoms, 48 k-points): 22 s (bands at 56 k-points) and 29 s (bands at 73 k-points) on 4 vCPUs (Intel Xeon).", "r²SCAN+rVV10 single point with band energies, 4 runs (8 atoms, 48 k-points): from 7 s to 15 s (both of those: bands at 320 k-points) on 16 vCPUs, summing to 43 s.", "BoltzTraP2, band interpolation and Boltzmann transport (8 atoms, 5 bands, 403 irreducible k-points): 11 s on 4 vCPUs (AMD EPYC).", "Together these used 16 vCPU-minutes."]}}